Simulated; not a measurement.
{"formula": "Li4GdUO6", "space_group": "C2", "property": "magnetic ordering temperature, exchange couplings and magnons", "method": {"name": "r²SCAN linear response, with a classical Monte Carlo", "program": "The DFT code and UppASD 6.0.2", "known_error": "Our tests had too few crystals with such spins to give its error."}, "notes": ["These values belong to the calculated collinear order, which may well not be the real one, and another order would have others.", "The spins are turned slightly, with all the electrons free to relax, and the energy is mapped on E = −Σ J e·e over pairs of unit vectors, so a positive J favours parallel spins.", "The response is on a k-mesh of 75 points, with 252 empty bands and a smearing of 0.05 eV.", "The response leaves out the U with which the crystal was relaxed.", "The Curie–Weiss temperature is much rougher than an ordering temperature, and can have the wrong sign where couplings compete.", "The model leaves out the spins' dipolar energy, which matters where they order at a few kelvin.", "The remaining notes are on the crystal's structure and ground state.", "The ground state's moments on uranium are the spins alone, without the orbital moments that spin–orbit coupling brings. The real moments on uranium, and their order, may be quite different, or they may vanish.", "In our tests on UO₂, CeO₂ and CeF₃, the gap in r²SCAN+U was about 1 to 3 eV too narrow (against the measured gaps in Chen and Kaltsoyannis, J. Phys. Chem. C 126, 11426, 2022; Lukens et al., Chemical Science, 2023; and Itoh et al., Journal of Luminescence, 2009).", "With spin–orbit coupling a gap in r²SCAN+U is usually too narrow, so it needn't be nearer the real one than the gap without.", "r²SCAN+U can choose the wrong magnetic order, or give one to a crystal that really has none."], "caution": "Some of these results are doubtful; see the notes after them.", "structure": {"cell": {"a": 5.623, "b": 10.016, "c": 5.248, "beta": 108.85}, "sites": [["Li", "2a", 0, 0, 0], ["Li", "2a", 0, 0.2674, 0], ["Li", "2a", 0, 0.6216, 0], ["Li", "2b", 0, 0.1366, 0.5], ["Gd", "2b", 0, 0.8062, 0.5], ["U", "2b", 0, 0.4742, 0.5], ["O", "4c", 0.2276, 0.3188, 0.7396], ["O", "4c", 0.2326, 0.6336, 0.7512], ["O", "4c", 0.25, 0.4797, 0.2717]], "relaxed_in": "r²SCAN+U (U = 1 eV on uranium)", "starting_structure": "a calculated one from the Open Quantum Materials Database"}, "values": {"neel_temperature_K": null}, "ground_state": {"method": "r²SCAN+U", "program": "dft", "energy_above_hull_meV_per_atom": 87, "magnetic_order": "antiferromagnetic"}, "notes_on_the_results": {"notes": ["Because of the f moments of U, none of the figures below is given as a value.", "In this calculation it is an insulator. Its spins are Gd 6.98 and U 1.01 μB, with what they induce around them. Spin–orbit coupling is left out, and the functional describes the f moments of U badly, so what follows may be far from the truth.", "The chief couplings in meV, each with the first atom's number of such neighbours and how their spins lie: Gd–U +1.28 (2 at 3.28 Å, parallel), +0.84 (1 at 3.32 Å, parallel); U–U +0.04 (2 at 5.25 Å, opposed), +0.27 (2 at 5.62 Å, parallel), +0.18 (4 at 5.74 Å, parallel).", "All of one atom's couplings add up to: Gd +3.24, U +4.59 meV. In such a sum each counts as positive where it favours this order. The model fades them out between 7 and 14 Å, and each sum is of the faded ones, though the chief couplings are given whole. In the model, parallel spins lie 0.07 meV per spin below this order, with the structure held.", "Cooled in UppASD, the model ends in another collinear order, 0.07 meV per spin below this order. That gain is 3.3% of the cooled state's energy. In that state the U–U pairs at 5.25 Å that are opposed in this order have a mean cosine of +1.00, and the Gd–U pairs at 5.36 Å that are opposed in this order have a mean cosine of +1.00.", "In a classical Monte Carlo (UppASD) the cooled state orders at 8.1 K, against 16 K in mean field. That state isn't the collinear order that was calculated. The Curie–Weiss temperature is +3.6 K for these classical spins.", "In our tests this response put near neighbours' couplings up to about 4 meV too far in favour of the order that it started from. With couplings as weak as these, that can decide whether the order is stable, and raise its temperature and its magnons' energies and speeds.", "With the same couplings, quantum spins that all had one S would have mean-field and Curie–Weiss temperatures (S + 1)/S times as large as these classical ones. But the model's moments differ in size, and if the real spins do too, no such factor holds."]}, "run_times": {"this_property": ["r²SCAN single point (24 atoms, 60 k-points, spin-polarised, light settings): 45 s on 16 vCPUs (Intel Xeon).", "r²SCAN single point with exchange couplings (24 atoms, 75 k-points, spin-polarised): 8.3 min on 16 vCPUs (Intel Xeon).", "UppASD, classical Heisenberg Monte Carlo temperature scan with the model's ground state (4 spins and 310 couplings per cell, supercells of some thousands of spins): 63 s on 16 vCPUs (AMD EPYC).", "Together these used 2.7 vCPU-hours."]}}